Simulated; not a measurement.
{"formula": "MoTe2", "space_group": "P6_3/mmc", "property": "a dopant's or impurity's charge states, levels and formation energy", "of": {"defect": "Re on Mo's site"}, "series": ["Guests on Mo's site in MoTe2 (P6_3/mmc)", "Re on Mo's site in different crystals"], "results": {"r²SCAN+rVV10": {"method": {"name": "r²SCAN+rVV10 supercell at one k-point, searched from several starting structures in PBEsol, corrected for its size, and set against HSE06's band edges, with the energies of the states that are stable or nearly so from a larger supercell of 114 atoms at four k-points", "program": "VASP 6.6.1 for the supercells and the alignment of the band edges, and our DFT code for the host's permittivities, gap in HSE06 and competing phases, with our own scripts for the search, the relaxations and the size correction", "known_error": "As it's run here, against 33 measured levels of 4d and 5d metals on a site (21 in Si or Ge), this method was 0.18 eV off on average, or 14% of the gap (35% at worst), and mostly too high, where guessing mid-gap is 26% off. Any that it didn't find in the gap (5) count as at its edge. That passed our mark. The tests of the method as it's run here weren't blind: the calculation, and our rules for which values count, were refined after results on those cases had been seen, though nothing was fitted to them. Formation energies were checked only for 8 interstitial 3d metals in Si, and were 0.43 eV (16%) from measured ones on average, and mostly too low.", "formation_energies": "They are VASP's, all raised by 0.03 eV, which is our DFT code's difference from it on single points at a charge of +1, each with its own elements. That is because VASP's PAW files here are lighter."}, "values": {"host_band_gap_in_HSE06_eV": 1.19, "stable_charges": [1, 0, -1], "transition_levels": [{"charges": "+1/0", "above_valence_band_eV": 0.94, "below_conduction_band_eV": 0.25}, {"charges": "0/-1", "above_valence_band_eV": 1.18, "below_conduction_band_eV": 0.01}], "formation_energy_with_fermi_level_at_valence_band_top_eV": {"+1": 0.16, "0": 1.1, "-1": 2.28}, "formation_energy_with_fermi_level_in_mid_gap_eV": 0.75, "growth_for_these_energies": {"favours_the_defect": "most", "chemical_potentials_from_elements_at_0_K_eV": {"Re": -0.15, "Mo": -0.54}, "in_equilibrium_with": ["solid Re₂Te₅", "solid MoRe₂Te₄ from our own calculations"]}, "unpaired_electrons": {"+1": 0, "0": 1, "-1": 0}, "capture_of_a_carrier": {"check_of_the_relaxation_energy": {"method": "r²SCAN+rVV10 in VASP, on its own structures, corrected for each cell's size", "in_the_first_supercell_at_one_k_point_eV": 0.22, "in_114_atoms_with_four_k_points_eV": 0.25}, "charge_before": 0, "captures": "hole", "zero_phonon_line_eV": 0.94, "relaxation_energy_eV": 0.22, "mean_phonon_energy_meV": 14, "huang_rhys_factor": 15.2, "classical_barrier_to_nonradiative_capture_eV": 0.6, "emission_peak_if_radiative_eV": 0.72, "emission_width_at_300_K_eV": 0.25}}, "bader_charges": {"method": "Bader's partition of r²SCAN+rVV10's density in our DFT code, on VASP's structures and spins, in units of e. They are usually much smaller than formal charges.", "by_the_cell's_charge": {"+1": {"guest": 0.17, "atom_that_it_replaces": 0.68, "nearest_neighbours": [{"element": "Te", "count": 6, "mean_charge": -0.21, "in_the_perfect_crystal": -0.34}]}, "0": {"guest": 0.18, "atom_that_it_replaces": 0.68, "nearest_neighbours": [{"element": "Te", "count": 6, "mean_charge": -0.25, "in_the_perfect_crystal": -0.34}]}, "−1": {"guest": 0.14, "atom_that_it_replaces": 0.68, "nearest_neighbours": [{"element": "Mo", "count": 1, "mean_charge": 0.68, "in_the_perfect_crystal": 0.68}, {"element": "Te", "count": 6, "mean_charge": -0.28, "in_the_perfect_crystal": -0.34}]}}}, "second_code": {"method": "Our DFT code repeated the stable states in r²SCAN+rVV10 as single points on VASP's structures and spins, with its own PAW files and its own energies of the elements. It then searched each for a lower electronic state, with the spin free and the atoms held. The structures, the band edges, any change in a larger supercell and any hydrogen-like estimate are taken from the first calculation, so those aren't checked.", "levels_above_valence_band": {"(+1/0)": {"VASP_eV": 0.94, "dft_eV": 0.94, "difference_as_percent_of_the_gap": 0.3}, "(0/−1)": {"VASP_eV": 1.18, "dft_eV": 1.19, "difference_as_percent_of_the_gap": 0.8}}, "formation_energy_from_the_elements_in_mid_gap": {"VASP_eV": 1.11, "dft_eV": 1.14, "difference_as_percent": 2.7}, "search_by_charge": {"+1": "It found no state more than 0.05 eV lower.", "0": "It found no state more than 0.05 eV lower.", "−1": "It found no state more than 0.05 eV lower."}}, "g0w0": {"method": "Our DFT code ran G₀W₀ from r²SCAN, without spin–orbit coupling, on the host's own cell, with a k-mesh of 5×5×2, and on the defect's closed shells, with the supercell's 54 sites and one k-point. A closed shell's quasiparticle gives the level with the atoms held, and our own code corrects that for the cell's size, taking its charge as a point. It also adds the change that treating the layers as dielectric slabs makes to r²SCAN+rVV10's level in that cell. VASP's energy of the relaxation that follows is added where an electron leaves, and subtracted where one arrives. A level that takes several electrons at once is the mean of its steps. These levels weren't converged in the cell's size or checked against measurements, and a d or f level can depend strongly on the functional from which G₀W₀ starts.", "host's_gap_eV": 1.09, "levels": {"(+1/0)": {"r²SCAN+rVV10's_level_as_percent_of_HSE06's_gap": 79, "G₀W₀'s_level_above_its_valence_band_eV": 0.82, "as_percent_of_its_gap": 75, "steps": [{"from_charge": 1, "to_charge": 0, "G₀W₀'s_level_with_the_atoms_held_eV": 0.94, "r²SCAN+rVV10's_relaxation_energy_eV": 0.13, "change_in_a_larger_supercell_eV": 0.01}]}, "(0/−1)": {"r²SCAN+rVV10's_level_as_percent_of_HSE06's_gap": 99, "doubt": "Our DFT code warned of this quasiparticle, or it mixes several of r²SCAN's orbitals.", "G₀W₀'s_level_above_its_valence_band_eV": 1.07, "as_percent_of_its_gap": 99, "steps": [{"from_charge": -1, "to_charge": 0, "G₀W₀'s_level_with_the_atoms_held_eV": 0.94, "r²SCAN+rVV10's_relaxation_energy_eV": 0.15, "change_in_a_larger_supercell_eV": -0.02}]}}}}, "HSE06": {"method": {"name": "HSE06 supercell at one k-point, with the atoms relaxed from where r²SCAN+rVV10 left them after a search in PBEsol, and corrected for its size, with r²SCAN+rVV10's changes of energy in a larger supercell of 114 atoms at four k-points", "program": "Our DFT code, after the semilocal runs in VASP 6.6.1, with our own scripts for the search, the relaxations and the size correction", "known_error": "As it's run here, against 33 measured levels of 4d and 5d metals on a site (21 in Si or Ge), this method was 0.12 eV off on average, or 10% of the gap (32% at worst), and mostly too high, where guessing mid-gap is 26% off. Any that it didn't find in the gap (6) count as at its edge. That passed our mark. The tests of the method as it's run here weren't blind: the calculation, and our rules for which values count, were refined after results on those cases had been seen, though nothing was fitted to them."}, "values": {"host_band_gap_eV": 1.21, "stable_charges": [1, 0, -1], "transition_levels": [{"charges": "+1/0", "above_valence_band_eV": 0.78, "below_conduction_band_eV": 0.43}, {"charges": "0/-1", "above_valence_band_eV": 1.0, "below_conduction_band_eV": 0.21}]}}, "DD-RSH-CAM": {"method": {"name": "DD-RSH-CAM supercell at one k-point, with the atoms relaxed from where r²SCAN+rVV10 left them after a search in PBEsol, and corrected for its size, with r²SCAN+rVV10's changes of energy in a larger supercell of 114 atoms at four k-points", "program": "Our DFT code, after the semilocal runs in VASP 6.6.1, with our own scripts for the search, the relaxations and the size correction", "known_error": "As it's run here, against 31 measured levels of 4d and 5d metals on a site (21 in Si or Ge), this method was 0.17 eV off on average, or 13% of the gap (32% at worst), and mostly too high, where guessing mid-gap is 25% off. Any that it didn't find in the gap (6) count as at its edge. That passed our mark. It gave no value for 2 more. The tests of the method as it's run here weren't blind: the calculation, and our rules for which values count, were refined after results on those cases had been seen, though nothing was fitted to them."}, "values": {"host_band_gap_eV": 1.14, "stable_charges": [1, 0, -1], "transition_levels": [{"charges": "+1/0", "above_valence_band_eV": 0.73, "below_conduction_band_eV": 0.41}, {"charges": "0/-1", "above_valence_band_eV": 0.96, "below_conduction_band_eV": 0.18}]}}}, "formation_energy_from_the_elements_in_mid_gap": {"about": "The guest comes from its element at 0 K, and any atom that it replaces returns to its own, so no compound limits their chemical potentials. The Fermi level is in the middle of HSE06's gap, and each method has its own lowest charge there. The elements have r²SCAN's structures and magnetic orders in each method, but for weak moments and moves worth under 0.05 eV, and any change that r²SCAN found in a larger supercell is added in each. Unless it's noted otherwise, the r²SCAN and rev-vdW-DF2 values are VASP's, shifted by our DFT code's difference from it on single points in r²SCAN. The HSE06 value comes from the same code and supercells as its levels, with no dispersion forces. The rev-vdW-DF2 value comes from single points in VASP on r²SCAN's structures and spins, at each charge within 0.5 eV of the lowest in r²SCAN. HSE06's and rev-vdW-DF2's formation energies haven't been checked against measurements. HSE06's value rests on elemental Mo and Re, and a hybrid is poorly suited to a metal with partly filled d bands.", "r²SCAN+rVV10": {"program": "VASP, shifted towards our DFT code", "charge": 1, "energy_eV": 1.14}, "HSE06": {"program": "our DFT code", "charge": 1, "energy_eV": 1.15, "by_charge_with_fermi_level_at_valence_band_top_eV": {"+1": 0.54, "0": 1.33, "−1": 2.33}}, "rev-vdW-DF2": {"program": "VASP, shifted towards our DFT code", "charge": 1, "energy_eV": 1.16}, "agreement": {"on_the_sign": "they agree", "spread_eV": 0.02, "spread_as_percent_of_the_mean_size": 2}}, "explaining_quantities": {"about": "These are for the first supercell, and the charges that came out stable, except those whose energy is only an estimate. Each functional relaxes from the last one's structure, and stops once it's predicted to gain under 8 meV more (16 in r²SCAN, after its first step), so distances may be a few hundredths of an Å off its own minimum, or still the last one's. One k-point can split bonds that should be equal, by as much as 6% for a soft centre in a narrow gap, and so a splitting of that size doesn't show a real distortion. A guest's move off its site may be false too. Orbitals are Kohn–Sham ones at the supercell's one k-point, which misses the band edges, and count from that functional's own valence-band top with no correction for the cell's charge, so they aren't transition levels. The nearest atoms needn't all be bonded.", "host_band_edges_on_r²SCAN+rVV10's_structure_with_the_mean_potentials_aligned": {"r²SCAN+rVV10": {"valence_band_top_eV": 0.0, "conduction_band_bottom_eV": 0.86}, "HSE06": {"valence_band_top_eV": -0.25, "conduction_band_bottom_eV": 0.94}}, "host_static_permittivity_in_r²SCAN_principal_values": [8.9, 20.4, 20.4], "r²SCAN+rVV10": {"moments_and_shares": "within VASP's atomic spheres", "nearest_atoms_of_the_replaced_atom_Å": {"Te": [2.71, 2.71, 2.72, 2.72, 2.72, 2.72]}, "by_charge": {"+1": {"no_atom_moved_in_this_functional": true, "nearest_atoms_Å": {"Te": [2.69, 2.69, 2.7, 2.7, 2.7, 2.7]}, "guest_off_its_site_Å": 0.01, "largest_move_of_a_host_atom_Å": 0.03, "the_cell's_moment_μB": 0, "highest_filled_orbital": {"eV": -0.17, "percent_on_the_guest": 1}, "lowest_empty_orbital": {"eV": 0.77, "percent_on_the_guest": 29}}, "0": {"no_atom_moved_in_this_functional": true, "nearest_atoms_Å": {"Te": [2.66, 2.66, 2.71, 2.71, 2.72, 2.72]}, "guest_off_its_site_Å": 0.19, "largest_move_of_a_host_atom_Å": 0.1, "the_cell's_moment_μB": 1, "moment_on_the_guest_μB": 0.56, "highest_filled_orbital": {"eV": 0.5, "percent_on_the_guest": 29}, "lowest_empty_orbital": {"eV": 1.03, "percent_on_the_guest": 20}}, "-1": {"no_atom_moved_in_this_functional": true, "nearest_atoms_Å": {"Te": [2.63, 2.63, 2.72, 2.72, 2.73, 2.73], "Mo": [3.2, 3.23]}, "guest_off_its_site_Å": 0.33, "largest_move_of_a_host_atom_Å": 0.18, "the_cell's_moment_μB": 0, "highest_filled_orbital": {"eV": 0.78, "percent_on_the_guest": 32}, "lowest_empty_orbital": {"eV": 1.14, "percent_on_the_guest": 2}}}}, "HSE06": {"moments_and_shares": "Hirshfeld's and Voronoi's, in our DFT code", "nearest_atoms_of_the_replaced_atom_Å": {"Te": [2.7, 2.7, 2.71, 2.71, 2.71, 2.71]}, "by_charge": {"+1": {"no_atom_moved_in_this_functional": true, "nearest_atoms_Å": {"Te": [2.68, 2.68, 2.68, 2.68, 2.68, 2.69]}, "guest_off_its_site_Å": 0.01, "largest_move_of_a_host_atom_Å": 0.03, "the_cell's_moment_μB": 0, "highest_filled_orbital": {"eV": -0.19, "percent_on_the_guest": 1}, "lowest_empty_orbital": {"eV": 1.1, "percent_on_the_guest": 25}}, "0": {"no_atom_moved_in_this_functional": true, "nearest_atoms_Å": {"Te": [2.64, 2.64, 2.69, 2.7, 2.7, 2.7]}, "guest_off_its_site_Å": 0.19, "largest_move_of_a_host_atom_Å": 0.1, "the_cell's_moment_μB": 1, "moment_on_the_guest_μB": 0.6, "highest_filled_orbital": {"eV": 0.3, "percent_on_the_guest": 24}, "lowest_empty_orbital": {"eV": 1.41, "percent_on_the_guest": 14}}, "-1": {"nearest_atoms_Å": {"Te": [2.61, 2.61, 2.71, 2.71, 2.72, 2.72], "Mo": [3.23, 3.24]}, "guest_off_its_site_Å": 0.31, "largest_move_of_a_host_atom_Å": 0.16, "the_cell's_moment_μB": 0, "highest_filled_orbital": {"eV": 0.63, "percent_on_the_guest": 29}, "lowest_empty_orbital": {"eV": 1.5, "percent_on_the_guest": 0}}}}, "DD-RSH-CAM": {"moments_and_shares": "Hirshfeld's and Voronoi's, in our DFT code", "nearest_atoms_of_the_replaced_atom_Å": {"Te": [2.7, 2.7, 2.71, 2.71, 2.71, 2.71]}, "by_charge": {"+1": {"no_atom_moved_in_this_functional": true, "nearest_atoms_Å": {"Te": [2.68, 2.68, 2.69, 2.69, 2.69, 2.69]}, "guest_off_its_site_Å": 0.01, "largest_move_of_a_host_atom_Å": 0.03, "the_cell's_moment_μB": 0, "highest_filled_orbital": {"eV": -0.17, "percent_on_the_guest": 1}, "lowest_empty_orbital": {"eV": 1.06, "percent_on_the_guest": 25}}, "0": {"no_atom_moved_in_this_functional": true, "nearest_atoms_Å": {"Te": [2.65, 2.65, 2.7, 2.7, 2.7, 2.7]}, "guest_off_its_site_Å": 0.19, "largest_move_of_a_host_atom_Å": 0.1, "the_cell's_moment_μB": 1, "moment_on_the_guest_μB": 0.67, "highest_filled_orbital": {"eV": 0.27, "percent_on_the_guest": 22}, "lowest_empty_orbital": {"eV": 1.34, "percent_on_the_guest": 13}}, "-1": {"nearest_atoms_Å": {"Te": [2.61, 2.61, 2.71, 2.71, 2.72, 2.72], "Mo": [3.24, 3.25]}, "guest_off_its_site_Å": 0.3, "largest_move_of_a_host_atom_Å": 0.15, "the_cell's_moment_μB": 0, "highest_filled_orbital": {"eV": 0.61, "percent_on_the_guest": 28}, "lowest_empty_orbital": {"eV": 1.44, "percent_on_the_guest": 3}}}}}, "structure": {"host": {"relaxed_in": "r²SCAN+rVV10", "relaxed_by": "our DFT code", "cell": {"a": 3.542, "c": 14.181}, "sites": [["Mo", "2c", "1/3", "2/3", 0.25], ["Te", "4f", "1/3", "2/3", 0.6235]], "starting_structure": "a measured one from the Crystallography Open Database"}, "defect_in_r²SCAN+rVV10": {"supercell_vectors_Å": [[10.627, 0.0, 0.0], [5.313, 9.203, 0.0], [0.0, 0.0, 14.181]], "the_16_nearest_atoms_from_the_guest_by_charge_Å": {"+1": [["Te", -1.74, -1.02, 1.78], ["Te", -1.74, -1.01, -1.78], ["Te", 0.0, 2.03, 1.77], ["Te", 1.76, -1.02, 1.78], ["Te", 1.76, -1.02, -1.78], ["Te", 0.0, 2.04, -1.78], ["Mo", -3.53, 0.01, 0.0], ["Mo", 3.53, 0.01, 0.0], ["Mo", 1.78, 3.06, 0.0], ["Mo", -1.76, -3.08, 0.0], ["Mo", -1.79, 3.06, 0.0], ["Mo", 1.76, -3.08, 0.0], ["Te", -3.54, 2.05, 1.81], ["Te", -3.54, 2.05, -1.81], ["Te", 3.55, 2.05, 1.8], ["Te", 0.0, -4.1, 1.8]], "0": [["Te", 0.02, 1.92, 1.84], ["Te", 0.02, 1.92, -1.84], ["Te", -1.71, -1.21, 1.72], ["Te", -1.71, -1.21, -1.72], ["Te", 1.72, -1.21, -1.72], ["Te", 1.72, -1.21, 1.72], ["Mo", -1.72, 2.88, 0.0], ["Mo", 1.75, 2.89, 0.0], ["Mo", -3.55, -0.17, 0.0], ["Mo", 3.56, -0.18, 0.0], ["Mo", -1.76, -3.35, 0.0], ["Mo", 1.77, -3.36, 0.0], ["Te", -3.51, 1.87, 1.79], ["Te", -3.52, 1.87, -1.79], ["Te", 3.55, 1.86, 1.78], ["Te", 3.55, 1.86, -1.78]], "-1": [["Te", 0.02, 1.81, 1.9], ["Te", 0.02, 1.81, -1.91], ["Te", -1.66, -1.37, 1.66], ["Te", -1.66, -1.36, -1.67], ["Te", 1.67, -1.37, 1.67], ["Te", 1.67, -1.37, -1.67], ["Mo", -1.67, 2.73, 0.0], ["Mo", 1.69, 2.76, 0.0], ["Mo", 3.55, -0.34, 0.0], ["Mo", -3.56, -0.33, 0.0], ["Mo", 1.76, -3.57, 0.0], ["Mo", -1.76, -3.57, 0.0], ["Te", -3.5, 1.72, 1.77], ["Te", -3.51, 1.72, -1.78], ["Te", 3.52, 1.71, 1.76], ["Te", 3.52, 1.71, -1.77]]}}}, "notes": {"on all the methods": ["Charges from +3 to −1 were calculated, in a supercell of 54 atoms whose images lie 10.6 Å apart. There, at one mean-value k-point, away from Γ, VASP relaxed 42 defect structures with PBEsol, and then, with r²SCAN+rVV10, the best at each charge that the defect held. A relaxation stops, often at its first step in the second functional, once it is predicted to gain under 4 meV more in the first or 8 meV in the second (16 after its first step), and that gain is counted. One that runs out of steps may have up to 50 meV left. The size correction (after Kumagai and Oba) uses a static permittivity of 9 to 20 by axis. That correction takes the crystal as uniform, and served for the search's comparisons of sites, structures and spins in PBEsol and r²SCAN+rVV10, and for relaxation energies. For the formation energies and levels it was then replaced, in each functional and supercell, by a like correction for a Gaussian charge in a stack of dielectric slabs, one for each layer, with 0.5 Å of vacuum between them and the same overall permittivities. That includes a dipole across the nearest gap between layers, whose size was matched to the far atoms' potentials. None of the tests against measurements used the slabs. Of the structures in PBEsol, 20 began from random distortions, at charges of +1, 0 and −1. Where PBEsol left other forms near the best there, the lowest few were relaxed in r²SCAN+rVV10 too. Last, two in PBEsol began from the best structure of a nearby charge. That stage found no clearly lower state that is counted.", "Only the nearest neighbours are listed, so longer bonds may be left out.", "Every value leaves out spin–orbit coupling, which in r²SCAN+rVV10 hardly changes the host's gap. It is strong in the 5d shell of Re, so any level or spin that involves that shell is less sure.", "The host was relaxed with its symmetry kept. On a coarser k-mesh that both codes took, VASP's gap with the supercell's PAW files differs from our DFT code's in HSE06 by −0.004 eV (−0.3%), and in DD-RSH-CAM by +0.008 eV (+0.7%).", "DD-RSH-CAM's share of exact exchange comes from the electronic permittivity in r²SCAN, and wasn't made self-consistent. Fitted to the screening in the random-phase approximation on r²SCAN's bands, its inverse range is 1.32 Å⁻¹.", "The search can still miss a lower structure. In 91 settled defects of a random sample, twelve further random starting structures at each charge that they held lowered the least energy at some Fermi level by over 0.1 eV in 11, in r²SCAN's first supercell. The median of those falls was 0.4 eV (17% of the gap), and the largest 1.9 eV. Counting unstable charges too, 27 of 424 states fell by over 0.1 eV. This record's values include no such further random structures.", "To scale any error here, 0.1 eV is 8.4% of this crystal's gap in HSE06. The tests and other runs of ours that the methods' notes cite mostly used earlier builds of the programs."], "on r²SCAN+rVV10": ["Aligned by the mean electrostatic potential, HSE06's valence-band top lies 0.25 eV below r²SCAN+rVV10's, and its conduction-band bottom 0.08 eV above r²SCAN+rVV10's, whose gap is 0.86 eV with the supercell's settings. Unless it is said below, a deep level stays put while those edges move, so its depth changes by that edge's shift.", "With r²SCAN+rVV10, VASP also relaxed the states that are stable or nearly so in a larger supercell, of 114 atoms whose images lie 15.4 Å apart, and corrected them likewise. That changed their energies by +0.02 eV at +1, +0.03 eV at 0, +0.05 eV at 0 with the electron trapped and +0.01 eV at −1. In that cell they and the perfect crystal were last relaxed with four k-points in place of one, which by itself changed their energies by up to 0.01 eV, except that a state with a trapped or a widely spread carrier kept one, and takes that change from a state without it. The results include those changes, while the structures and the relaxation that follows a capture are the first cell's. Any other charge takes the change of the nearest one that was repeated without a trapped carrier. Counting from the valence-band top, the first cell alone gave (+1/0) at 0.93 eV.", "At a charge of +1, it has 6 Te at 2.70 Å, where Mo had 6 Te at 2.72 Å. At a charge of 0, with one unpaired electron and 56% of the atoms' spin on one Re and one Mo, it has 6 Te at 2.66 to 2.72 Å, where Mo had 6 Te at 2.72 Å. At a charge of −1, it has 6 Te at 2.63 to 2.73 Å and 1 Mo at 3.20 Å, where Mo had 6 Te at 2.72 Å, and lies 0.3 Å off the site.", "At a charge of 0 the defect can capture a hole from the valence-band top, which frees 0.94 eV. The atoms then move, by 3.7 amu^½ Å in mass-weighted distance, and give 0.22 eV to phonons, so the emission peaks at 0.72 eV. By the forces that set off that motion, the phonons' mean energy is 14 meV, and so the Huang–Rhys factor is 15. That makes the band 0.13 eV wide at half its height in the cold, and 0.25 eV at 300 K. The two states' parabolas cross 0.60 eV up, which is the classical barrier to capture without light. Any error in HSE06's gap passes into these energies. Stiff modes rule the phonons' mean energy, so the Huang–Rhys factor is a lower bound. This isn't the light of a transition within Re's own d or f shells, which wasn't calculated. In our tests of an earlier version of this method in GaN, emission peaks were 0.15 to 0.9 eV too low, or 4 to 26% of its gap.", "Each layer's mean position in its plane was held, since in a supercell one defect can make whole layers slide, as it couldn't in a large crystal. Where Re has a partly filled d or f shell, its levels are less sure, since r²SCAN misplaces such a shell.", "The level (0/−1) lies inside r²SCAN's own conduction band, and would leave the gap if it moved with that edge to HSE06's. The level (0/−1) lies so near the conduction-band bottom that the charge −1 may not be stable. The charge 0 is stable by only 0.12 eV, which is within this method's error, so it may not be stable at all.", "The chemical potentials rest on energies at 0 K in r²SCAN+rVV10, by our DFT code, of the elements, the host and any competing phases, each relaxed within its symmetry and searched for lower magnetic states in small cells. Those phases were picked from lists of known and predicted crystals by earlier calculations and learned potentials' estimates, so one may have been missed. Unmeasured cells that seem to be only the host with a little of the guest weren't counted.", "The potentials depend on a compound of which our lists have no measured structure. If it isn't really so stable, the defect would usually cost less."], "on HSE06": ["Our DFT code then relaxed the perfect cell and four of the defect's structures in HSE06, on the same lattice but without dispersion forces. The perfect cell's atoms moved by up to 0.02 Å, which gained 0.13 eV, and the defect's structures were given the same moves beforehand. The valence-band top and the gap of 1.21 eV are HSE06's by our DFT code for the crystal's own cell, whose atoms were relaxed likewise, but on a k-mesh and with its symmetry kept. That widened the gap by 0.02 eV.", "At each structure's end our DFT code searched for a lower electronic state, with the net spin free. The atoms were held in that search, so it can miss a state that is lower only once they have moved. At a charge of −1 the state that counts is that search's, with opposed moments and no net spin, and lies 0.07 eV below the state with no net spin from which the search began, which is part of its gain on relaxing.", "With r²SCAN+rVV10, VASP also relaxed the states that are stable or nearly so in a larger supercell, of 114 atoms whose images lie 15.4 Å apart, and corrected them likewise. That changed their energies by +0.02 eV at +1, +0.03 eV at 0 and +0.01 eV at −1. In that cell they and the perfect crystal were last relaxed with four k-points in place of one, which by itself changed their energies by up to 0.01 eV, except that a state with a trapped or a widely spread carrier kept one, and takes that change from a state without it. HSE06 wasn't run in that cell, and its energies at those charges are given the same changes. Any other charge takes the change of the nearest one that was repeated without a trapped carrier. Where its own electron is spread and not trapped, that state takes the change of the one without it.", "As the Fermi level rises through the gap, the defect's charge goes from +1 to 0, then −1. (+1/0) lies 0.78 eV above the valence-band top and 0.43 eV below the conduction-band bottom. (0/−1) lies 1.00 eV above the valence-band top and 0.21 eV below the conduction-band bottom.", "Counting from the valence-band top, the study from r²SCAN+rVV10's energies, in HSE06's gap of 1.19 eV on r²SCAN's structure, has (+1/0) at 0.94 eV; (0/−1) at 1.18 eV.", "At a charge of +1, it has 6 Te at 2.68 Å, where Mo had 6 Te at 2.71 Å. At a charge of 0, with one unpaired electron and 53% of the atoms' spin on one Re and one Mo, it has 6 Te at 2.64 to 2.70 Å, where Mo had 6 Te at 2.71 Å. At a charge of −1, it has 6 Te at 2.61 to 2.72 Å, where Mo had 6 Te at 2.71 Å, and lies 0.3 Å off the site.", "The defect's own relaxation in HSE06 gained 0.00 eV at +1, 0.00 eV at 0 and 0.08 eV at −1.", "At a charge of 0 the defect can capture a hole from the valence-band top, which frees 0.78 eV. The atoms then move, by 3.7 amu^½ Å in mass-weighted distance, and give 0.24 eV to phonons, so the emission peaks at 0.55 eV. By the forces that set off that motion, the phonons' mean energy is 15 meV, and so the Huang–Rhys factor is 15. That makes the band 0.14 eV wide at half its height in the cold, and 0.26 eV at 300 K. The two states' parabolas cross 0.32 eV up, which is the classical barrier to capture without light. Any error in HSE06's gap passes into these energies. Stiff modes rule the phonons' mean energy, so the Huang–Rhys factor is a lower bound. This isn't the light of a transition within Re's own d or f shells, which wasn't calculated. This hybrid's light, as it's calculated here, wasn't checked against measurement.", "Each layer's mean position in its plane was held, since in a supercell one defect can make whole layers slide, as it couldn't in a large crystal. Where Re has a partly filled d or f shell, its levels are less sure, since its starting structures and spins come from semilocal functionals, and a hybrid too can misplace such a shell.", "The charge 0 is stable by only 0.11 eV, which is within this method's error, so it may not be stable at all."], "on DD-RSH-CAM": ["Our DFT code then relaxed the perfect cell and four of the defect's structures in DD-RSH-CAM, on the same lattice but without dispersion forces. The perfect cell's atoms moved by up to 0.02 Å, which gained 0.09 eV, and the defect's structures were given the same moves beforehand. The valence-band top and the gap of 1.14 eV are DD-RSH-CAM's by our DFT code for the crystal's own cell, whose atoms were relaxed likewise, but on a k-mesh and with its symmetry kept. That widened the gap by 0.01 eV. DD-RSH-CAM's share of exact exchange falls from 100% at short range to 6% at long range, which is the inverse of the crystal's electronic permittivity, and is half way between at 0.4 Å. Where a band edge is made of d levels whose shell isn't full, DD-RSH-CAM's gap can be far too wide: by 1 to 3 eV in the monoxides from MnO to NiO (Liu et al., 2020, J. Phys.: Condens. Matter 32, 015502). In our tests it is 0.7 eV too wide in TiO₂, whose shell is empty, and in LiCoO₂, whose cobalt has no moment, it is 6.5 eV where HSE06 gives 4.2.", "At each structure's end our DFT code searched for a lower electronic state, with the net spin free. The atoms were held in that search, so it can miss a state that is lower only once they have moved. At a charge of −1 the state that counts is that search's, with opposed moments and no net spin, and lies 0.12 eV below the state with no net spin from which the search began, which is part of its gain on relaxing.", "With r²SCAN+rVV10, VASP also relaxed the states that are stable or nearly so in a larger supercell, of 114 atoms whose images lie 15.4 Å apart, and corrected them likewise. That changed their energies by +0.02 eV at +1, +0.03 eV at 0 and +0.01 eV at −1. In that cell they and the perfect crystal were last relaxed with four k-points in place of one, which by itself changed their energies by up to 0.01 eV, except that a state with a trapped or a widely spread carrier kept one, and takes that change from a state without it. DD-RSH-CAM wasn't run in that cell, and its energies at those charges are given the same changes. Any other charge takes the change of the nearest one that was repeated without a trapped carrier. Where its own electron is spread and not trapped, that state takes the change of the one without it.", "As the Fermi level rises through the gap, the defect's charge goes from +1 to 0, then −1. (+1/0) lies 0.73 eV above the valence-band top and 0.41 eV below the conduction-band bottom. (0/−1) lies 0.96 eV above the valence-band top and 0.18 eV below the conduction-band bottom.", "Counting from the valence-band top, the study from r²SCAN+rVV10's energies, in HSE06's gap of 1.2 eV, has (+1/0) at 0.94 eV; (0/−1) at 1.18 eV. That puts (+1/0) 0.25 eV and (0/−1) 0.01 eV below HSE06's conduction-band bottom.", "At a charge of +1, it has 6 Te at 2.68 Å, where Mo had 6 Te at 2.71 Å. At a charge of 0, with one unpaired electron and 55% of the atoms' spin on one Re and one Mo, it has 6 Te at 2.65 to 2.70 Å, where Mo had 6 Te at 2.71 Å. At a charge of −1, it has 6 Te at 2.61 to 2.72 Å, where Mo had 6 Te at 2.71 Å, and lies 0.3 Å off the site.", "The defect's own relaxation in DD-RSH-CAM gained 0.00 eV at +1, 0.00 eV at 0 and 0.12 eV at −1.", "At a charge of 0 the defect can capture a hole from the valence-band top, which frees 0.73 eV. The atoms then move, by 3.7 amu^½ Å in mass-weighted distance, and give 0.22 eV to phonons, so the emission peaks at 0.51 eV. By the forces that set off that motion, the phonons' mean energy is 15 meV, and so the Huang–Rhys factor is 15. That makes the band 0.14 eV wide at half its height in the cold, and 0.26 eV at 300 K. The two states' parabolas cross 0.29 eV up, which is the classical barrier to capture without light. Any error in DD-RSH-CAM's gap passes into these energies. Stiff modes rule the phonons' mean energy, so the Huang–Rhys factor is a lower bound. This isn't the light of a transition within Re's own d or f shells, which wasn't calculated. This hybrid's light, as it's calculated here, wasn't checked against measurement.", "Each layer's mean position in its plane was held, since in a supercell one defect can make whole layers slide, as it couldn't in a large crystal. Where Re has a partly filled d or f shell, its levels are less sure, since its starting structures and spins come from semilocal functionals, and a hybrid too can misplace such a shell.", "The charge 0 is stable by only 0.11 eV, which is within this method's error, so it may not be stable at all."]}, "run_times": ["HSE06 single point, with a search for lower states, in our DFT code, 2 runs (54 atoms): 300 to 724 s each on 8 vCPUs (Intel Xeon).", "HSE06 relaxation, with a search for lower states, in our DFT code, 5 runs (54 atoms): 332 to 1,555 s each on 8 vCPUs (AMD EPYC, Intel Xeon).", "HSE06 band edges of the host in our DFT code, 2 runs (6 atoms): 9 to 10 s each on 16 vCPUs (Intel Xeon).", "HSE06 relaxation of the host's own cell in our DFT code (6 atoms): 12 s on 8 vCPUs (AMD EPYC).", "DD-RSH-CAM single point, with a search for lower states, in our DFT code, 2 runs (54 atoms): 392 to 1,461 s each on 8 vCPUs (Intel Xeon).", "DD-RSH-CAM relaxation, with a search for lower states, in our DFT code, 5 runs (54 atoms): 308 to 5,759 s each on 8 vCPUs (AMD EPYC, Intel Xeon).", "DD-RSH-CAM band edges of the host in our DFT code, 2 runs (6 atoms): 14 to 15 s each on 16 vCPUs (Intel Xeon).", "DD-RSH-CAM relaxation of the host's own cell in our DFT code (6 atoms): 12 s on 8 vCPUs (AMD EPYC).", "HSE06 single point of a reference in our DFT code, 2 runs (1 to 2 atoms): 11 to 20 s each on 8 vCPUs (AMD EPYC).", "r²SCAN+rVV10 single point, with a search for lower states, in our DFT code, 4 runs (54 atoms): 158 to 253 s each on 8 vCPUs (AMD EPYC).", "r²SCAN+rVV10 single point of a reference in our DFT code, 2 runs (1 to 2 atoms): 4 to 6 s each on 8 vCPUs (AMD EPYC).", "G₀W₀ of the host in our DFT code (6 atoms): 19 s on 16 vCPUs (AMD EPYC).", "G₀W₀ of a doped supercell in our DFT code, 2 runs (54 atoms): 180 to 779 s each on 16 vCPUs (AMD EPYC 9755, Intel Xeon)."]}